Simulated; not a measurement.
{"material": "amorphous Si₇₃C₂₇ at 2.321 g/cm³", "family": "covalent amorphous films", "design": {"base": "Si", "second": "C", "second_percent": 27, "third": null, "third_percent": 0, "fourth": null, "fourth_percent": 0, "packing": 95}, "nominal_atomic_percent": {"C": 27.0, "Si": 73.0}, "method": "One cell of this glass, which learned potentials quenched from the melt and DFT then relaxed. One cell's values scatter about the glass's. Springs hindered gas molecules from forming while it was hot, and where there is Si they also hinder any O from bonding to C or H. The density is an input. So fast a quench leaves far more dangling bonds than a real film has, and the composition may really crystallise or unmix. VASP then calculated the cells in r²SCAN+rVV10 at one k-point, without spin. A cell counts as relaxed if no force is over 0.15 eV/Å. A learned potential proposes how the ions follow a strain or a field, and directions in which it slides are pinned. That can leave one cell's modulus a fifth too high. The moduli are Voigt's averages, an upper bound. Neighbours are counted within 0.4 Å of the sum of their covalent radii but not across four-membered rings, and their means are over the atoms other than hydrogen. The mean bond length averages each kind of bond's median, and leaves out bonds to hydrogen. The formation energy is from the elements' crystals and molecules, whose runs had their own cutoff and k-meshes, with no correction. The electrons' responses are plain r²SCAN's. The spectrum is of independent electrons on a finer mesh, with the empty bands raised by HSE06's shift. The index is at 633 nm, from ε∞ in a finite field, with that spectrum's dispersion. A defect's absorption can pull a cell's index below √ε∞.", "check_against_measurements": {"summary": "Against measurements on deposited films, at their measured densities, this method's mean error, and its root-mean-square error in a change, were: Young's modulus 15% high and 31% (9 cases, and 4 with no value); index 31% high and 76% (10 cases, and 7 with no value); dielectric constant κ 4% low and 23% (13 cases, and 1 with no value). Over amorphous materials of all sorts, they were 1% high and 2% for 50 bond lengths, and 1% high and 13% for 53 coordination numbers. The index did no better than predicting no change. No formation energy or thermal conductivity was compared.", "properties": {"Young's modulus": {"bar": "missed, with an error in a change of 31%, against a bar of 22% and 143% for predicting no change", "least_change_taken_as_resolved": "37%"}, "dielectric constant κ": {"bar": "missed, with an error in a change of 23%, against a bar of 15% and 40% for predicting no change", "least_change_taken_as_resolved": "27%"}, "mean bond length": {"bar": "missed, with an error in a change of 2.7% among films, against a bar of 2% and 22% for predicting no change", "least_change_taken_as_resolved": "4%"}, "mean coordination number": {"bar": "missed, with an error in a change of 13% (15% among films), against a bar of 10% and 69% for predicting no change", "least_change_taken_as_resolved": "17%"}}, "failed": {"refractive index": "an error in a change of 76%, against a bar of 3.5% and 18% for predicting no change"}}, "atoms_in_the_cell": {"C": 27, "Si": 73}, "density_g_per_cm3": 2.321, "youngs_modulus_gpa": 151.468, "mean_coordination": 3.92, "mean_bond_length_angstrom": 2.159, "formation_energy_ev_per_atom": 0.266, "pressure_gpa": -6.652, "bulk_modulus_gpa": 75.822, "shear_modulus_gpa": 64.894, "hse06_gap_between_levels_at_gamma_ev": 0.378, "failures": ["It gave no response to a field. Its gap in r²SCAN is under 0.25 eV, which is too narrow for a finite field."], "structure_from_the_learned_potential": {"cubic_cell_side_angstrom": 11.932, "positions_angstrom": {"C": [[4.851, 3.667, 6.878], [7.698, 10.175, 1.305], [6.943, 10.915, 10.378], [1.219, 3.982, 10.361], [3.992, 0.779, 6.054], [1.4, 7.397, 7.959], [11.484, 9.047, 6.123], [3.677, 2.287, 11.31], [1.804, 4.537, 7.157], [2.681, 2.104, 8.544], [5.404, 10.399, 7.801], [2.159, 8.152, 4.903], [0.361, 6.632, 2.737], [3.695, 11.218, 10.249], [4.308, 9.856, 5.018], [11.173, 4.673, 8.167], [3.986, 8.105, 9.447], [9.228, 10.565, 1.411], [6.276, 1.268, 0.078], [3.702, 5.315, 9.179], [2.332, 10.201, 7.518], [4.731, 7.211, 3.525], [5.513, 1.323, 8.833], [6.33, 3.913, 9.922], [11.769, 6.104, 5.609], [4.218, 6.694, 6.545], [2.697, 5.078, 4.31]], "Si": [[11.163, 10.431, 4.883], [9.762, 9.728, 3.078], [8.389, 6.48, 6.521], [2.518, 3.238, 3.705], [7.036, 10.979, 6.96], [4.228, 6.436, 10.644], [3.796, 5.836, 2.943], [11.499, 4.817, 2.59], [6.478, 2.938, 6.028], [10.328, 0.853, 10.876], [3.922, 10.816, 6.618], [1.26, 1.557, 7.406], [2.95, 5.765, 0.64], [5.386, 1.179, 4.745], [3.229, 6.899, 8.208], [3.431, 4.917, 6.124], [5.347, 4.719, 8.463], [4.034, 7.917, 5.079], [6.036, 6.708, 7.312], [7.248, 9.063, 10.127], [8.767, 9.771, 8.234], [5.408, 11.461, 9.341], [6.357, 7.51, 2.775], [6.466, 11.247, 0.187], [0.64, 0.136, 10.445], [1.041, 11.666, 4.126], [6.382, 3.892, 1.756], [9.426, 5.745, 1.96], [9.38, 5.309, 8.321], [0.693, 8.531, 9.365], [6.023, 10.764, 4.694], [2.827, 9.674, 9.383], [10.558, 7.49, 3.07], [10.521, 7.497, 5.478], [2.762, 1.082, 10.15], [8.281, 4.548, 5.195], [7.22, 8.401, 0.53], [0.998, 2.983, 1.874], [11.479, 7.911, 11.341], [0.57, 10.947, 0.578], [0.523, 5.875, 7.344], [8.832, 11.143, 10.075], [8.058, 3.407, 9.197], [4.056, 10.915, 0.226], [2.625, 9.761, 3.891], [5.487, 2.284, 10.477], [1.21, 7.297, 1.139], [0.044, 0.755, 2.133], [5.586, 8.629, 8.586], [2.263, 3.578, 11.805], [1.414, 8.719, 6.554], [6.299, 5.161, 11.407], [4.469, 1.322, 0.812], [10.933, 4.472, 4.968], [1.278, 6.514, 4.378], [11.052, 9.694, 7.844], [7.386, 9.61, 3.139], [10.048, 6.297, 10.41], [0.124, 3.498, 6.887], [9.689, 0.516, 1.264], [7.494, 5.407, 3.139], [7.132, 1.523, 7.836], [8.339, 6.362, 11.928], [2.357, 9.534, 1.437], [11.443, 4.366, 10.058], [2.302, 1.375, 5.323], [10.332, 10.014, 11.878], [4.639, 2.504, 2.831], [2.337, 3.979, 8.902], [0.8, 11.309, 8.134], [7.814, 2.174, 0.808], [9.481, 3.002, 10.983], [4.243, 1.955, 7.552]]}}, "structure_relaxed_by_dft": {"cubic_cell_side_angstrom": 11.932, "positions_angstrom": {"C": [[4.861, 3.673, 6.873], [7.694, 10.186, 1.312], [6.97, 10.929, 10.377], [1.215, 3.999, 10.371], [4.008, 0.784, 6.056], [1.391, 7.389, 7.954], [11.472, 9.037, 6.115], [3.683, 2.291, 11.318], [1.803, 4.518, 7.153], [2.679, 2.1, 8.543], [5.409, 10.396, 7.791], [2.16, 8.145, 4.907], [0.359, 6.639, 2.732], [3.704, 11.216, 10.248], [4.306, 9.854, 5.005], [11.174, 4.673, 8.159], [3.975, 8.096, 9.443], [9.242, 10.566, 1.412], [6.256, 1.268, 0.086], [3.685, 5.308, 9.18], [2.323, 10.212, 7.514], [4.727, 7.188, 3.523], [5.522, 1.33, 8.833], [6.321, 3.921, 9.933], [11.762, 6.085, 5.605], [4.219, 6.689, 6.551], [2.691, 5.067, 4.314]], "Si": [[11.222, 10.371, 4.826], [9.761, 9.709, 3.055], [8.394, 6.461, 6.526], [2.509, 3.226, 3.703], [7.064, 10.978, 6.966], [4.205, 6.445, 10.645], [3.807, 5.798, 2.937], [11.502, 4.802, 2.576], [6.501, 2.932, 6.037], [10.306, 0.914, 10.877], [3.918, 10.821, 6.611], [1.247, 1.563, 7.403], [2.962, 5.766, 0.648], [5.413, 1.187, 4.741], [3.224, 6.887, 8.202], [3.432, 4.904, 6.127], [5.337, 4.725, 8.467], [4.037, 7.9, 5.094], [6.046, 6.718, 7.318], [7.231, 9.065, 10.105], [8.781, 9.77, 8.274], [5.423, 11.463, 9.333], [6.349, 7.507, 2.763], [6.478, 11.257, 0.182], [0.65, 0.178, 10.453], [1.067, 11.685, 4.099], [6.328, 3.918, 1.751], [9.429, 5.711, 1.948], [9.375, 5.296, 8.322], [0.699, 8.538, 9.36], [6.03, 10.778, 4.683], [2.834, 9.671, 9.382], [10.547, 7.473, 3.073], [10.505, 7.466, 5.472], [2.777, 1.077, 10.154], [8.3, 4.525, 5.175], [7.226, 8.405, 0.515], [1.01, 2.977, 1.866], [11.482, 7.914, 11.315], [0.554, 10.974, 0.569], [0.52, 5.863, 7.341], [8.871, 11.165, 10.095], [8.074, 3.418, 9.245], [4.058, 10.898, 0.235], [2.608, 9.747, 3.89], [5.483, 2.282, 10.483], [1.202, 7.289, 1.136], [0.045, 0.773, 2.126], [5.579, 8.625, 8.59], [2.271, 3.581, 11.811], [1.417, 8.716, 6.557], [6.289, 5.18, 11.41], [4.444, 1.305, 0.825], [10.926, 4.44, 4.954], [1.275, 6.505, 4.38], [11.058, 9.698, 7.856], [7.362, 9.607, 3.132], [10.031, 6.324, 10.386], [0.123, 3.492, 6.883], [9.7, 0.526, 1.285], [7.494, 5.415, 3.126], [7.169, 1.527, 7.859], [8.35, 6.369, 0.004], [2.325, 9.549, 1.438], [11.444, 4.416, 10.062], [2.312, 1.374, 5.329], [10.339, 10.029, 11.868], [4.626, 2.481, 2.841], [2.327, 3.971, 8.901], [0.788, 11.334, 8.144], [7.803, 2.186, 0.816], [9.476, 3.043, 11.063], [4.255, 1.959, 7.561]]}}, "run_times": ["melt and quenches on learned NEPs in LAMMPS, and an anneal on PET-MAD-S 1.6, 6 runs (100 atoms): 2,210 to 5,058 s each on 4 vCPUs (AMD EPYC, Intel Xeon).", "r²SCAN+rVV10 relaxation in VASP, 5 runs (100 atoms): 379 to 840 s each on 16 vCPUs (AMD EPYC, Intel Xeon).", "a step, with no result, 3 runs: 52 to 150 s each on 16 vCPUs (AMD EPYC, Intel Xeon).", "r²SCAN+rVV10 elastic constants in VASP, 5 runs (100 atoms): 679 to 1,589 s each on 16 vCPUs (AMD EPYC, Intel Xeon).", "HSE06 levels in VASP, 3 runs (100 atoms): 100 to 148 s each on 16 vCPUs (AMD EPYC).", "r²SCAN optical spectrum in VASP, 3 runs (100 atoms): 627 to 825 s each on 16 vCPUs (AMD EPYC, Intel Xeon)."]}